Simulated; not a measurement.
{"material": "amorphous Y₀.₇Sr₀.₃O₁.₃₅ on 4H-SiC", "family": "amorphous insulators on GaN and silicon carbide", "design": {"channel": "4H-SiC", "host": "Y", "guest": "Sr", "share": 0.3, "nitrogen": 0}, "what": "band alignment of amorphous Y₀.₇Sr₀.₃O₁.₃₅ on 4H-SiC(0001)", "method": "The line-up is the mean of 10 stacks in r²SCAN, and the insulator's edges are the median of 6 vibrating cells in dielectric-dependent PBE0. All were quenched with the learned potential PET-MAD. The channel's edges are HSE06's, with spin–orbit coupling. The code is our DFT code, but for the channel's lattice and spin–orbit shift and the permittivity, which are VASP's. The interfaces are abrupt, with no interlayer. A stack has a gap if r²SCAN gives it over 0.3 eV at its one k-point. The others are averaged in, and the barriers are unsound if they are the majority. The optical permittivity is from r²SCAN in VASP.", "check_against_measurements": {"summary": "Barriers for holes were compared with 18 photoemission values from three groups, mostly of simple oxides on GaN. A change of insulator within one group's values was 0.63 eV off, against 1.03 eV for predicting no change, but among the metal oxides alone it was hardly better than predicting no change. Barriers for electrons failed the same check (1.6 eV off, no better than no change), and oxynitrides, the interface's own dipole and the other properties are unchecked.", "properties": {"barrier for holes": {"bar": "missed, with an error in a change of 0.63 eV, where 0.5 was allowed and predicting no change gives 1.03", "least_change_taken_as_resolved": "0.65 eV"}}, "failed": {"barrier for electrons": "an error in a change of 1.63 eV, against a bar of 0.50 and 1.60 for predicting no change"}}, "known_limit": "Against 12 measured cases on GaN and SiC, ten of this method's conduction edges were within about 0.8 eV, as often high as low. MgO's was about 3 eV too low, and that of an oxide of Al and Ti 1.5 eV too high. So a change in the barrier for electrons between insulators was no better than predicting none.", "caveats": ["By our own rule, a cell is partly crystallised if its cations' strongest Bragg peak is over half a perfect crystal's. Glassy ones have 0.15 to 0.4 of it, and some lie between.", "The hybrid's gaps of these glasses can miss those of real films by about 2 eV either way. Silica's is 9.9 eV against a measured 8.9 (Afanas'ev and Stesmans, 2000), and MgO's barriers on GaN are 2.3 eV for holes and 0.1 for electrons, against a measured 1.2 and 2.8 (Supardan and colleagues, 2019)."], "percent_of_stacks_with_a_gap": 100.0, "channel_gap_ev": 3.137, "values": {"electron_barrier_ev": -0.023, "hole_barrier_ev": 2.25, "insulator_gap_ev": 5.364, "density_g_cm3": 4.737, "optical_permittivity": 3.613}, "standard_errors_of_sampling": {"electron_barrier_ev": 0.168, "hole_barrier_ev": 0.141, "insulator_gap_ev": 0.1, "density_g_cm3": 0.025, "optical_permittivity": 0.019}, "partly_crystallised_but_counted_with_the_rest": {"stacks": "2 of 10", "cells_of_the_glass": "2 of 6"}, "definitions": "The barrier for holes is the channel's valence edge less the insulator's, and that for electrons is the insulator's conduction edge less the channel's. By our own rule, the glass's valence edge passes over one filled level for every 20 anions, which in oxides usually puts it 0.2 to 0.7 eV under the highest, and with nitrogen can put it further. Its conduction edge passes over up to as many empty levels that are spread over fewer than ten atoms.", "run_times": ["r²SCAN and HSE06 on the channel's crystal in our DFT code (8 atoms): 8 s on 16 vCPUs (Intel Xeon).", "melt, quench and vibrations of the glass with PET-MAD, 6 runs (101 atoms): 2,363 to 3,747 s each on 4 vCPUs (AMD EPYC).", "r²SCAN relaxation of the glass in our DFT code, 6 runs (101 atoms): 216 to 734 s each on 16 vCPUs (Intel Xeon).", "levels of the glass in our DFT code, once with HSE06 and twice with dielectric-dependent PBE0, 6 runs (101 atoms): 351 to 539 s each on 16 vCPUs (Intel Xeon).", "melt and quench of the insulator on the channel with PET-MAD, 10 runs (274 atoms): 1,150 to 2,114 s each on 16 vCPUs (AMD EPYC, Intel Xeon).", "r²SCAN relaxation of the stack in our DFT code, 10 runs (370 atoms): 335 to 698 s each on 16 vCPUs (Intel Xeon)."]}